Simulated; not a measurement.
{"formula": "Ca2PtO4", "space_group": "Pbca", "property": "Bader charges", "method": {"name": "r²SCAN, with Bader's analysis of the density", "program": "our DFT code", "known_error": "In our tests on over 100 crystals, our DFT code's and VASP's mean charges of an element differed by 0.01 e in the median, and by about 0.3 e at most, in perchlorates, where our DFT code's match a calculation with all the electrons."}, "notes": ["Sites are numbered by element in the order of the structure's list, and are given only where an element's atoms differ by 0.05 e or more.", "A Bader charge is not an oxidation state: in a salt it's usually smaller, and in an alloy it also counts how the atoms share the space.", "Our own script averages the atoms' charges, and gives any maximum of the density on a bond between two like atoms of a non-metal or metalloid to those atoms.", "The values leave out spin–orbit coupling.", "The remaining notes are on the crystal's structure and ground state.", "In our tests on compounds of Rh, Ir, Pd, Pt or Au with oxygen or a halogen, the gap in r²SCAN was typically 30 to 50% narrower than HSE06's, which may itself be too wide."], "caution": "The crystal's structure or ground state is in some doubt; see the notes after the results.", "structure": {"cell": {"a": 5.168, "b": 5.68, "c": 12.088}, "sites": [["Ca", "8c", -0.0039, 0.0764, 0.3471], ["Pt", "4a", 0, 0, 0], ["O", "8c", 0.0659, 0.0164, 0.8339], ["O", "8c", 0.181, 0.1937, 0.5357]], "relaxed_in": "r²SCAN", "starting_structure": "a calculated one from the Alexandria database"}, "values": {"mean_charges_e": {"Ca": 1.58, "Pt": 1.54, "O": -1.17}, "charges_of_unlike_sites_e": {"O1": -1.27, "O2": -1.08}, "mean_basin_volumes_Å3": {"Ca": 11.8, "Pt": 12.4, "O": 13.2}}, "ground_state": {"method": "r²SCAN", "program": "our DFT code", "energy_above_hull_meV_per_atom": 36, "magnetic_order": "none"}, "notes_on_the_results": {"notes": ["The remaining notes are on the crystal's structure and ground state.", "The crystal lies 36 meV per atom above another structure of this formula, one from OQMD in space group Pbam."]}, "run_times": {"this_property": ["Our DFT code, r²SCAN single point with Bader charges (28 atoms, 147 k-points): 15 s on 16 vCPUs (Intel Xeon)."]}}